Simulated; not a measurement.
{"formula": "C10H13NO5", "space_group": "P-1", "property": "orbital make-up of the electronic states", "method": {"name": "r²SCAN+rVV10, with Löwdin's projections of the states", "program": "our DFT code", "known_error": "In our tests on 61 crystals, our DFT code and VASP agreed within 0.05 eV on a centre and 1 point on a share nine times in ten, but another choice of orbitals often changes a share by 10 to 60% of itself, and typically moves a centre by 0.1 eV, or by 0.3 for an early metal's d and 0.7 for a metal's p."}, "notes": ["Our DFT code projects the states on free atoms' orbitals, made orthogonal by Löwdin's method, and our own script averages over energy, so counts and shares are approximate.", "A shell's centre is the mean energy of the middle 80% of its filled states, over all its element's atoms, and its marks are the means around their 10% and 90% points. Its count includes its share of the bonds, so a formally empty shell has one too.", "What a shell has below the lowest energy that is counted, as in the 2s bands of N, O and F, is left out, so its count can be short.", "Energies are from the valence-band top, and states are counted down to −12 eV. A shell may have gaps between its marks, so its centre is a mean and needn't be a level. Weight in a distant band can pull a mark far out, and the centre too.", "The shares of the highest filled and the lowest empty state are means over any states that are degenerate with them. Those within 0.3 eV can differ, since a flatter band nearby can outweigh that state.", "The rest of the states lies in shells that aren't named, such as most elements' outer s, or in no orbital, as between the atoms.", "The remaining notes are on the crystal's structure and ground state.", "In a crystal of molecules, the gap in r²SCAN+rVV10 was typically 35 to 45% narrower than by G₀W₀ in our tests."], "structure": {"cell": {"a": 5.945, "b": 7.52, "c": 12.093, "alpha": 90.93, "beta": 102.31, "gamma": 108.78}, "sites": [["C", "2i", -0.0151, 0.2741, 0.0672], ["C", "2i", 0.1137, 0.7785, 0.1668], ["C", "2i", 0.1268, 0.2896, 0.8941], ["C", "2i", 0.1753, 0.3162, 0.012], ["C", "2i", 0.1931, 0.8905, 0.6145], ["C", "2i", 0.214, 0.7024, 0.5855], ["C", "2i", 0.2554, 0.7963, -0.0045], ["C", "2i", 0.3066, 0.8231, 0.1133], ["C", "2i", 0.3953, 0.658, 0.6817], ["C", "2i", 0.434, 0.4748, 0.6484], ["H", "2i", 0.0109, 0.765, 0.3207], ["H", "2i", 0.0221, 0.2941, 0.1589], ["H", "2i", 0.0345, 0.5963, 0.5762], ["H", "2i", 0.2757, 0.7019, 0.5069], ["H", "2i", 0.2681, 0.9441, 0.3179], ["H", "2i", 0.2736, 0.3199, 0.8498], ["H", "2i", 0.2676, 0.7162, 0.3238], ["H", "2i", 0.269, 0.1466, 0.5775], ["H", "2i", 0.2538, 0.2378, 0.3063], ["H", "2i", 0.3629, 0.3702, 0.0606], ["H", "2i", 0.4043, 0.8318, 0.9524], ["H", "2i", 0.3175, 0.6374, 0.7572], ["H", "2i", 0.4934, 0.8806, 0.1631], ["O", "2i", 0.1059, 0.9192, 0.6933], ["O", "2i", 0.2451, 0.3294, 0.6218], ["O", "2i", 0.2823, 0.0217, 0.5495], ["O", "2i", 0.3527, 0.5184, 0.3502], ["O", "2i", 0.3812, 0.1913, 0.2917], ["N", "2i", 0.1691, 0.8039, 0.2905]], "relaxed_in": "r²SCAN+rVV10", "starting_structure": "a measured one from the Crystallography Open Database"}, "values": {"filled_shells": {"C 2p": {"electrons_per_atom": 2.6, "centre_eV": -4.52, "lower_mark_eV": -9.0, "upper_mark_eV": -0.5}, "H 1s": {"electrons_per_atom": 0.6, "centre_eV": -5.77, "lower_mark_eV": -9.5, "upper_mark_eV": -2.5}, "O 2p": {"electrons_per_atom": 4.7, "centre_eV": -3.31, "lower_mark_eV": -7.8, "upper_mark_eV": -0.6}, "N 2p": {"electrons_per_atom": 3.9, "centre_eV": -7.24, "lower_mark_eV": -9.3, "upper_mark_eV": -3.8}}, "shares_within_0.3_eV_of_the_valence_band_top_percent": {"C 2p": 73, "O 2p": 22, "N 2p": 2, "H 1s": 1, "the rest": 1}, "shares_within_0.3_eV_of_the_conduction_band_bottom_percent": {"C 2p": 87, "H 1s": 3, "O 2p": 2, "the rest": 8}, "shares_of_the_highest_filled_state_percent": {"C 2p": 98, "O 2p": 1}, "shares_of_the_lowest_empty_state_percent": {"C 2p": 89, "H 1s": 2, "O 2p": 1, "the rest": 8}}, "ground_state": {"method": "r²SCAN+rVV10", "program": "our DFT code", "energy_above_hull_meV_per_atom": 152, "magnetic_order": "none"}, "notes_on_the_results": {"notes": ["The remaining notes are on the crystal's structure and ground state.", "Its volume ends 7% smaller than in the measured structure from which it began. The calculation leaves out thermal and zero-point expansion."]}, "run_times": {"this_property": ["Our DFT code, r²SCAN+rVV10 single point with density of states (58 atoms, 60 k-points, 400-point k-mesh for the density of states): 3.0 min on 16 vCPUs (Intel Xeon)."]}}